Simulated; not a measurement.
{"formula": "VI2", "space_group": "P-3m1", "property": "band gap", "method": {"name": "HSE06, without phonons or spin–orbit coupling, but for the values that name the coupling", "program": "dft", "known_error": "In our tests on 44 magnetic insulators of 3d metals, HSE06 missed the measured gap, mostly an edge of absorption, by 0.7 eV on average, and was usually too wide."}, "notes": ["Whether the gap is direct is judged in the zone of the magnetic cell, which is 4 times as large as the crystal's primitive cell and folds its bands.", "Excitations within a partly filled d shell can absorb light far below this gap.", "That is with the moments along c, and is only an estimate, since a magnet's band edges may be other states in the two methods.", "The remaining notes are on the crystal's structure and ground state.", "r²SCAN+U+rVV10 can choose the wrong magnetic order, or give one to a crystal that really has none."], "caution": "The crystal's structure or ground state is in some doubt; see the notes after the results.", "values": {"band_gap_eV": 3.72, "gap_type": "indirect", "least_direct_gap_eV": 3.8, "band_gap_with_spin_orbit_eV": 3.67, "sizes_of_the_largest_moments_within_atomic_spheres_μB": {"V": 2.7}}, "structure": {"cell": {"a": 4.085, "c": 6.762}, "sites": [["V", "1a", 0, 0, 0], ["I", "2d", "1/3", "2/3", 0.2397]], "relaxed_in": "r²SCAN+U+rVV10 (U = 1 eV on V)", "starting_structure": "a calculated one from the Materials Project"}, "ground_state": {"method": "r²SCAN+U+rVV10", "program": "dft", "energy_above_hull_meV_per_atom": 0, "band_gap_eV": 2.8, "band_gap_with_spin_orbit_eV": 2.75, "magnetic_order": "antiferromagnetic", "kind_of_order_is_decided_in_this_method": false}, "notes_on_the_results": {"notes": ["The gap with spin–orbit coupling is HSE06's, less the 0.05 eV that the coupling takes from the gap in r²SCAN+U+rVV10 on this structure.", "The remaining notes are on the crystal's structure and ground state.", "In its magnetic order, a distortion strains the crystal by up to 0.5% and shifts atoms by up to 0.02 Å, which is averaged out in the structure that is given."]}, "run_times": {"this_property": ["HSE06 single point with band energies (12 atoms, 30 k-points, bands at 12 k-points, spin-polarised): 96 s on 16 vCPUs (AMD EPYC)."]}}